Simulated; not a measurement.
{"material": "amorphous SiO₂/largely crystalline HfO₂ with an oxide layer of 50% Dy and 50% Ge", "family": "dipole layers between amorphous silica and largely crystalline hafnia", "design": {"dopant": "Ge", "codopant": "Dy", "share": 50}, "added_cations_1e14_per_cm2": {"Dy": 3.63, "Ge": 3.63}, "method": "Learned potentials made this structure. NEP89 quenched the two films, and PET-MAD relaxed them, and then, with every mass set to 25 u, melted the middle of the stack at 5000 K, held it at 3200 K for 4.5 ps, cooled it to 1400 K in 9 ps and then to 100 K, and relaxed it. r²SCAN in our DFT code at 500 eV (PAW, Γ point, dipole correction) then relaxed it for up to 12 steps, towards 0.12 eV/Å. Atoms tagged 0 stayed where the potentials put them, and those tagged 2 moved as one body. The undoped stacks' and crystalline oxides' values were calculated beforehand in our DFT code, with the same PAW files. A threshold shift is the vacuum step of a blank, which is the same stack with a layer of HfO₂, less this stack's. The learned potential is poor for open 4f shells, so it melted Y in place of Dy, and only the DFT relaxation tells the two apart. There Dy is trivalent, with its 4f electrons held in the core, so their levels are left out of the gap.", "check_against_measurements": "This method missed its check: for six elements, differences between mean shifts were 0.32 V off, where 0.25 was allowed and predicting no change gives 0.44. That supports a large change's direction, and not its size. The other quantities are unchecked. Measured with Dy alone, in other stacks: about −0.25 V from a 1 nm cap, of which an unknown share reached the interface (Van Elshocht et al., Journal of Vacuum Science and Technology B 27, 209, 2009). No measured shift was compared for Ge.", "limits": "There is no silicon channel, gate metal or fixed charge, and the layer was put at the interface by hand. The potentials have no explicit long-range electrostatics. PET-MAD's energies favour large dipoles more than r²SCAN's do, so it probably exaggerates differences between layers. The slab's free faces can set its gap. The melt's height is fixed by an assumed volume for each oxide, which the added thickness mostly repeats.", "note": "This is one small glass. Its step scatters from glass to glass by 0.6 to 1.2 V, depending on the layer, so only the mean of many is a prediction. A state's shares are as our DFT code divides it among the atoms, and another division would give other shares.", "caution": "Some of these results are doubtful; see the notes after them.", "zero_of_the_shifts": "The blank only adds HfO₂ to HfO₂, which should shift nothing, yet its vacuum step lies 0.26 ± 0.05 V from that of the stack with no layer, for an unknown cause. So the zero of these shifts is unsure by about that much, and those from the blank were mostly more negative than the measured ones. This layer's mean shift is negative from the blank and positive from the stack with no layer, so the calculation doesn't show which way it moves a threshold.", "threshold_shift_of_all_cells_V": {"mean": -0.188, "standard_error": 0.068, "cells": 127, "mean_from_the_stack_with_no_layer": 0.074}, "r2SCAN": {"vacuum_step_hafnia_less_silica_eV": -1.631, "slab_gap_eV": 4.19, "highest_filled_state_shares": {"O": 0.95, "Si": 0.05, "Hf": 0.0, "Dy": 0.0, "Ge": 0.0}, "lowest_empty_state_shares": {"O": 0.56, "Si": 0.01, "Hf": 0.23, "Dy": 0.07, "Ge": 0.14}, "threshold_shift_V": 0.632, "largest_force_left_eV_per_angstrom": 0.118, "dopants": {"Dy": {"effective_coordination_number": 5.31, "oxygen_bond_angstrom": 2.28, "share_of_its_oxygens_on_Si": 0.29, "share_of_its_oxygens_on_Hf": 0.41}, "Ge": {"effective_coordination_number": 4.16, "oxygen_bond_angstrom": 1.783, "share_of_its_oxygens_on_Si": 0.06, "share_of_its_oxygens_on_Hf": 0.62}}, "Si_O_Si_bridges": 47, "oxygens_on_one_Si": 3, "O_O_bonds": 0}, "structure_from_the_learned_potentials": {"cell_angstrom": [10.5, 10.5, 29.0], "elements": "O O Si Si Si Si O Si O O O Si O O O O O O O O Si Si Si Si O O O O O O O Si O O O O O O Si O Si O O O Si Si Si Si O O Si Si Si O O O Si O O O O O O Si Si Si O O O O O O Hf O O O Hf O Hf O O Hf Hf O Hf O O O O Hf O Hf Hf O O O O O O O O O O O O O O O O Hf O O Hf Hf O Hf O O O O Hf Hf Hf O Hf Hf Hf Hf O O O O O O Hf O O O O Hf Hf O O Hf O O O O O O O O O Dy Dy O Ge Ge O O Ge Dy Ge Dy O O", "tags": "0100001111100111010100100100001000100110110110111110111110110001001100001121112222212221222111221122212121111112122221121212122112112221121121211111111111111111111111", "positions_angstrom": [[1.488, 1.186, 6.858], [3.762, 1.555, 9.723], [5.208, 3.607, 6.202], [2.001, 6.512, 8.423], [0.108, 1.765, 7.552], [2.524, 10.424, 6.632], [0.381, 3.643, 10.925], [8.352, 0.812, 11.937], [2.776, 7.685, 14.386], [3.456, 8.768, 12.225], [4.305, 0.815, 12.143], [10.142, 4.735, 7.852], [2.964, 9.984, 8.151], [9.994, 8.582, 10.091], [4.729, 9.632, 10.151], [8.369, 0.015, 13.365], [0.076, 7.246, 5.058], [1.159, 7.688, 12.244], [6.92, 10.474, 6.071], [7.73, 7.274, 13.023], [5.449, 0.636, 6.404], [6.545, 5.991, 6.344], [4.538, 5.114, 11.603], [3.738, 6.014, 6.067], [5.057, 3.62, 7.818], [6.675, 3.79, 9.834], [7.717, 6.801, 5.588], [5.443, 2.107, 5.725], [2.614, 6.814, 5.234], [1.752, 9.341, 5.7], [1.86, 7.207, 9.871], [5.653, 4.68, 8.882], [9.348, 0.839, 7.043], [1.266, 7.563, 7.427], [7.439, 7.904, 10.414], [9.539, 5.99, 7.032], [3.376, 6.123, 7.652], [3.268, 5.944, 12.391], [9.671, 4.658, 10.666], [9.103, 8.836, 6.173], [4.634, 9.756, 11.773], [0.236, 1.658, 9.2], [10.342, 3.314, 7.072], [9.868, 1.424, 11.824], [6.991, 3.568, 11.401], [9.23, 7.217, 5.988], [3.461, 1.979, 11.275], [6.678, 7.626, 11.837], [4.541, 5.196, 9.93], [9.177, 4.479, 9.134], [0.486, 2.038, 10.787], [4.172, 0.146, 9.03], [2.706, 7.429, 12.73], [8.447, 4.338, 11.734], [10.09, 6.162, 10.959], [3.892, 5.947, 18.3], [0.506, 7.472, 10.772], [7.96, 9.428, 8.268], [1.879, 1.571, 11.423], [8.137, 10.391, 10.649], [6.523, 4.466, 5.776], [3.907, 4.44, 5.639], [3.986, 0.092, 5.885], [8.411, 9.048, 9.805], [1.427, 7.761, 5.81], [8.323, 10.082, 6.841], [5.891, 4.301, 12.31], [5.482, 6.613, 11.69], [5.176, 6.732, 5.877], [1.083, 5.178, 8.463], [6.45, 5.825, 7.994], [5.37, 0.556, 8.024], [9.412, 4.418, 18.345], [3.505, 0.555, 18.043], [7.485, 4.264, 22.119], [6.829, 4.65, 15.626], [9.093, 9.879, 18.214], [9.225, 5.878, 20.183], [7.486, 8.045, 23.498], [0.491, 6.798, 21.917], [3.986, 4.27, 22.129], [5.736, 5.38, 22.402], [3.984, 8.048, 23.504], [7.624, 8.425, 18.668], [5.736, 0.136, 22.411], [0.486, 4.269, 22.128], [9.236, 1.499, 23.891], [0.88, 9.921, 14.446], [2.235, 1.504, 23.898], [3.986, 2.8, 23.522], [5.736, 1.501, 23.889], [0.638, 6.956, 19.856], [7.334, 6.756, 19.861], [0.65, 3.225, 18.049], [2.236, 9.196, 23.935], [2.236, 3.948, 23.942], [5.704, 2.791, 19.851], [5.622, 2.099, 15.967], [9.232, 3.944, 23.94], [0.489, 9.523, 22.119], [3.978, 1.55, 21.935], [5.884, 8.186, 20.392], [2.234, 6.753, 23.882], [7.841, 2.893, 17.785], [7.484, 1.546, 21.933], [9.59, 4.543, 16.355], [10.492, 8.531, 18.797], [5.724, 5.684, 20.287], [9.233, 3.007, 19.871], [3.698, 1.65, 16.342], [5.546, 0.287, 20.237], [3.974, 6.799, 21.918], [7.406, 1.875, 19.701], [0.488, 8.046, 23.503], [5.738, 9.192, 23.93], [2.236, 0.142, 22.416], [7.486, 9.519, 22.112], [8.85, 9.986, 16.181], [8.495, 6.89, 15.489], [3.984, 9.523, 22.119], [2.017, 9.69, 18.535], [0.486, 2.799, 23.523], [3.952, 1.834, 19.71], [9.237, 6.749, 23.87], [0.493, 1.844, 19.734], [9.236, 5.38, 22.402], [2.235, 5.386, 22.407], [4.145, 7.122, 19.881], [8.383, 2.587, 14.94], [5.739, 3.946, 23.941], [2.414, 5.098, 16.403], [2.139, 0.401, 20.242], [5.734, 6.752, 23.869], [0.488, 1.551, 21.936], [7.486, 2.797, 23.519], [2.31, 5.674, 20.305], [9.19, 0.423, 20.102], [9.234, 9.189, 23.928], [0.603, 5.68, 18.383], [0.954, 3.968, 15.758], [9.237, 0.136, 22.412], [5.924, 7.333, 15.999], [7.484, 6.792, 21.915], [2.406, 4.481, 18.553], [2.231, 8.644, 16.749], [7.267, 2.024, 11.83], [3.701, 3.031, 17.933], [2.249, 2.968, 20.039], [1.865, 2.183, 15.613], [6.026, 9.115, 12.412], [3.703, 3.516, 11.627], [0.279, 4.386, 14.004], [7.123, 0.297, 18.353], [7.546, 8.73, 14.63], [8.782, 4.974, 14.161], [0.447, 0.486, 18.139], [2.328, 9.34, 15.086], [6.032, 9.453, 19.083], [2.344, 8.165, 19.809], [7.665, 5.739, 18.062], [7.142, 2.922, 16.141], [9.868, 0.847, 14.793], [7.195, 6.2, 16.43], [3.735, 6.966, 16.438], [4.616, 8.613, 18.334], [3.69, 10.405, 15.246]]}, "structure_after_r2SCAN": {"cell_angstrom": [10.5, 10.5, 29.0], "elements": "O O Si Si Si Si O Si O O O Si O O O O O O O O Si Si Si Si O O O O O O O Si O O O O O O Si O Si O O O Si Si Si Si O O Si Si Si O O O Si O O O O O O Si Si Si O O O O O O Hf O O O Hf O Hf O O Hf Hf O Hf O O O O Hf O Hf Hf O O O O O O O O O O O O O O O O Hf O O Hf Hf O Hf O O O O Hf Hf Hf O Hf Hf Hf Hf O O O O O O Hf O O O O Hf Hf O O Hf O O O O O O O O O Dy Dy O Ge Ge O O Ge Dy Ge Dy O O", "tags": "0100001111100111010100100100001000100110110110111110111110110001001100001121112222212221222111221122212121111112122221121212122112112221121121211111111111111111111111", "positions_angstrom": [[1.488, 1.186, 6.858], [3.742, 1.552, 9.723], [5.208, 3.607, 6.202], [2.001, 6.512, 8.423], [0.108, 1.765, 7.552], [2.524, 10.424, 6.632], [0.383, 3.702, 10.912], [8.309, 0.894, 11.864], [2.569, 7.879, 14.268], [3.394, 8.801, 12.114], [4.276, 0.836, 12.133], [10.142, 4.735, 7.852], [2.964, 9.984, 8.151], [9.967, 8.628, 10.035], [4.761, 9.647, 10.138], [8.269, 0.151, 13.298], [0.076, 7.246, 5.058], [1.078, 7.758, 12.176], [6.92, 10.474, 6.071], [7.685, 7.33, 12.943], [5.449, 0.636, 6.404], [6.545, 5.991, 6.344], [4.5, 5.155, 11.586], [3.738, 6.014, 6.067], [5.057, 3.62, 7.818], [6.671, 3.804, 9.809], [7.717, 6.801, 5.588], [5.443, 2.107, 5.725], [2.614, 6.814, 5.234], [1.752, 9.341, 5.7], [1.842, 7.222, 9.86], [5.653, 4.68, 8.882], [9.348, 0.839, 7.043], [1.266, 7.563, 7.427], [7.393, 7.948, 10.375], [9.539, 5.99, 7.032], [3.376, 6.123, 7.652], [3.224, 6.006, 12.371], [9.654, 4.691, 10.646], [9.103, 8.836, 6.173], [4.592, 9.788, 11.744], [0.237, 1.684, 9.195], [10.342, 3.314, 7.072], [9.81, 1.524, 11.771], [6.959, 3.613, 11.374], [9.23, 7.217, 5.988], [3.439, 2.002, 11.267], [6.618, 7.665, 11.774], [4.522, 5.195, 9.916], [9.165, 4.472, 9.12], [0.47, 2.095, 10.768], [4.172, 0.146, 9.03], [2.618, 7.493, 12.647], [8.406, 4.385, 11.684], [10.025, 6.216, 10.878], [3.531, 6.193, 18.095], [0.458, 7.51, 10.706], [7.96, 9.428, 8.268], [1.853, 1.618, 11.421], [8.111, 10.426, 10.616], [6.523, 4.466, 5.776], [3.907, 4.44, 5.639], [3.986, 0.092, 5.885], [8.39, 9.079, 9.788], [1.427, 7.761, 5.81], [8.323, 10.082, 6.841], [5.88, 4.372, 12.291], [5.428, 6.656, 11.642], [5.176, 6.732, 5.877], [1.083, 5.178, 8.463], [6.45, 5.825, 7.994], [5.37, 0.556, 8.024], [9.025, 4.71, 18.077], [3.094, 0.811, 17.772], [7.06, 4.593, 21.852], [6.503, 4.916, 15.36], [8.689, 10.173, 18.016], [8.827, 6.19, 19.925], [7.061, 8.374, 23.231], [0.065, 7.127, 21.649], [3.56, 4.599, 21.861], [5.311, 5.71, 22.135], [3.558, 8.377, 23.236], [7.253, 8.709, 18.454], [5.311, 0.466, 22.143], [0.06, 4.598, 21.861], [8.81, 1.828, 23.623], [0.516, 10.068, 14.234], [1.809, 1.833, 23.631], [3.56, 3.129, 23.255], [5.31, 1.83, 23.621], [0.237, 7.248, 19.586], [6.929, 7.043, 19.606], [0.261, 3.523, 17.826], [1.81, 9.525, 23.668], [1.81, 4.278, 23.674], [5.286, 3.076, 19.57], [5.217, 2.404, 15.709], [8.807, 4.273, 23.673], [0.063, 9.852, 21.851], [3.553, 1.88, 21.668], [5.472, 8.492, 20.15], [1.809, 7.083, 23.614], [7.452, 3.159, 17.512], [7.059, 1.875, 21.666], [9.24, 4.774, 16.087], [10.109, 8.858, 18.576], [5.313, 5.993, 20.036], [8.822, 3.329, 19.615], [3.298, 1.921, 16.075], [5.091, 0.566, 19.96], [3.548, 7.128, 21.65], [6.996, 2.195, 19.421], [0.062, 8.375, 23.236], [5.312, 9.521, 23.663], [1.81, 0.471, 22.148], [7.06, 9.848, 21.844], [8.52, 10.241, 16.011], [8.239, 7.156, 15.421], [3.558, 9.852, 21.851], [1.55, 10.001, 18.274], [0.06, 3.128, 23.255], [3.536, 2.113, 19.431], [8.811, 7.078, 23.603], [0.088, 2.176, 19.474], [8.81, 5.709, 22.135], [1.81, 5.715, 22.14], [3.743, 7.427, 19.627], [8.043, 2.78, 14.711], [5.313, 4.275, 23.674], [2.066, 5.41, 16.184], [1.7, 0.709, 19.97], [5.308, 7.081, 23.601], [0.062, 1.88, 21.668], [7.06, 3.126, 23.251], [1.885, 5.985, 20.044], [8.779, 0.749, 19.858], [8.809, 9.518, 23.661], [0.198, 5.989, 18.103], [0.622, 4.292, 15.498], [8.812, 0.465, 22.144], [5.626, 7.601, 15.726], [7.058, 7.122, 21.647], [2.019, 4.779, 18.3], [1.868, 8.916, 16.541], [7.193, 2.064, 11.746], [3.272, 3.291, 17.667], [1.855, 3.274, 19.797], [1.419, 2.432, 15.361], [5.967, 9.135, 12.408], [3.695, 3.537, 11.634], [0.017, 4.817, 13.767], [6.709, 0.58, 18.105], [7.366, 8.944, 14.486], [8.474, 5.295, 13.949], [0.009, 0.824, 17.845], [1.986, 9.539, 14.859], [5.639, 9.735, 18.826], [1.953, 8.465, 19.508], [7.248, 5.978, 17.837], [6.774, 3.175, 15.852], [9.658, 1.122, 14.769], [6.854, 6.445, 16.194], [3.472, 7.3, 16.285], [4.304, 8.821, 18.013], [3.284, 10.683, 14.998]]}, "notes_on_the_results": {"known_limit": "Where our DFT code holds a lanthanide's 4f shell in the core, it uses pslibrary's PAW files with an added f projector. That projector was set by agreement with VASP, so a repeat in VASP isn't wholly independent. "}, "run_times": ["melt and quench of 2 cells with the learned potential PET-MAD, 64 runs (166 atoms): 1,964 to 5,375 s each on 4 vCPUs (AMD EPYC, Intel Xeon).", "r²SCAN relaxation in our DFT code, 128 runs (166 atoms): 105 to 1,311 s each on 16 vCPUs (AMD EPYC, Intel Xeon).", "HSE06 single point in our DFT code, 4 runs (166 atoms): 472 to 553 s each on 16 vCPUs (AMD EPYC)."]}